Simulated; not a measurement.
{"formula": "V2CAs", "space_group": "P6_3/mmc", "property": "a calculation that gave no result", "of": {"calculation": "a search for hops in a learned potential", "settings": {"ion": "V", "by": "interstitial"}}, "method": {"name": "a search for hops in a learned potential, for the crystal as relaxed in r²SCAN", "program": "UPET 0.3.1, and the DFT code"}, "structure": {"cell": {"a": 3.11, "c": 11.243}, "sites": [["V", "4f", "1/3", "2/3", 0.5915], ["C", "2a", 0, 0, 0], ["As", "2c", "1/3", "2/3", 0.25]], "relaxed_in": "r²SCAN", "starting_structure": "a calculated one from the Materials Project"}, "ground_state": {"method": "r²SCAN", "program": "dft", "energy_above_hull_meV_per_atom": 12, "magnetic_order": "none"}, "notes_on_the_results": {"notes": ["No barrier is given for interstitial V, since the search in the learned potential failed to reach the saddle of a hop that may decide the barrier, and a second search, in PET-OMat, gave no sound path either. So DFT had no sound path to calculate. The search ran in the learned potential PET-MAD, in a supercell of 72 atoms that repeats every 9.3 Å, with the crystal's lattice held. The interstitial and its saddles were then relaxed again in a cell of 216 atoms (14.6 Å), whose energies are given. The interstitial is at (0.00, 0.00, 0.20), with 1 C at 2.09 Å, 3 As at 2.22 Å and 3 V at 2.38 Å. Energies are counted from the interstitial's lowest form. The lowest hops are one of 1.16 Å along c, with its saddle at 0.65 eV; one in which 2 atoms move together, by 2.16 and 2.16 Å, at 1.55 eV; one of 3.11 Å along a, at 2.12 eV; one of 3.31 Å in the bc plane, at 2.12 eV; one in which 2 atoms move together, by 3.72 and 2.16 Å, at 2.56 eV. Of 28 candidate hops, 17 were followed to a saddle, and 11 of those proved to be several hops in a row. As the potential relaxes them, without DFT, the hops that it followed to a saddle cross the crystal in the ab plane at 1.55 eV, which is at best an upper limit. That figure doesn't count as a value. Halfway along, and roughly relaxed by the potential in the smaller cell, one hop whose saddle wasn't reached lies at 0.45 eV. The search broke down there, so that is no result. Its band had its highest image at 2.83 eV when given up, which is no result either. The search was then repeated with PET-OMat as the potential. As the potential relaxes them, without DFT, the hops that it followed to a saddle cross the crystal in the ab plane at 1.53 eV, which is at best an upper limit. That figure doesn't count as a value. Halfway along, and roughly relaxed by the potential in the smaller cell, one hop whose saddle wasn't reached lies at 0.29 eV. The search broke down there, so that is no result. Its band had its highest image at 15.86 eV when given up, which is no result either. Every barrier, place, length and energy here, but the perfect crystal's, comes from structures that the learned potential relaxed and DFT didn't. Fixed settings of the search for hops, unless a run says otherwise: BFGS relaxes the defect's forms to 0.015 eV/Å or for 150 steps, whichever comes first. Each hop is first relaxed halfway along, in up to 5 of the roomiest ways past the atoms in between. Only hops that may bear on a barrier, and a few more, get a band, by one of those ways. Another way gets one only if its middle lies below that band's top, so a lower way can be missed. A band starts with 5 to 9 images between its ends, and has springs of 1 eV/Å² and the improved tangent. FIRE moves it to 0.3 eV/Å or for 25 steps, and then, with its top image climbing and looser limits for the others, to 0.04 eV/Å or for 80 steps. A band that passes a resting place is split there. A top image that hasn't settled is then moved on its own, by BFGS. A hop is given up if its ends relax to other places, if over 0.12 eV/Å is left on its top image, or if an atom jumps over 2.2 Å between images. In a larger cell BFGS relaxes each form and saddle to 0.01 eV/Å or for 110 steps, with a saddle kept from moving along its unstable mode, or along its band if none is found. It counts as lost there if its fastest atom's distance to one of its 4 nearest neighbours changes by over 0.3 Å. Any band still running 120 minutes into the search is stopped, and so is any relaxation at 180 minutes. Fixed settings of the denser bands in PET-MAD: up to 12 hops that still have no saddle, and may decide the easiest path or the barrier that was asked for, get such bands from two starts, and keep the lower. Those have 7 to 35 images between their ends, whatever number the run has set, and springs of 5 eV/Å². FIRE moves them whole for up to 250 steps, and only then do their top images climb, by BFGS. They are given up 220 minutes into the search, and in this potential the search's other two limits on time are 180 minutes longer than usual. Within one search, any second potential only recalculates the energies, with no atom moved, and its figures aren't given here."]}, "run_times": {"this_calculation": ["The learned potential PET-MAD, relaxations and nudged elastic bands for an interstitial's hops, then single points of the smaller cell in PET-OMat (73 atoms, at least 17 paths, minima and saddles relaxed again with 217 atoms): 5.1 h on 16 vCPUs (AMD EPYC).", "The learned potential PET-OMat, relaxations and nudged elastic bands for an interstitial's hops, then single points of the smaller cell in PET-MAD (73 atoms, at least 18 paths, minima and saddles relaxed again with 217 atoms): 4.5 h on 16 vCPUs (AMD EPYC).", "Together these used 153 vCPU-hours."]}}